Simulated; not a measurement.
{"formula": "BiCuW2O8", "space_group": "P-1", "property": "point defect", "of": {"defect": "Bi vacancy"}, "method": {"name": "HSE06 supercell at one k-point, with the atoms held where r²SCAN left them after a search in PBEsol, and corrected for its size", "program": "VASP 6.6.1, with our DFT code for the band gap and the permittivities, and pydefect 0.10.1 for the correction", "known_error": "This sort of defect wasn't checked systematically, but donors' levels deeper than 0.1 eV were 0.3 eV from measured ones on average, and anion vacancies' 0.5 eV; it binds localised holes less deeply than our study in r²SCAN, by up to 2 eV in the widest gaps."}, "notes": ["Charges from +1 to −3 were calculated, in a supercell of 60 atoms whose images lie 9.5 Å apart. There, at one mean-value k-point, away from Γ, VASP relaxed 38 defect structures with PBEsol, and then, with r²SCAN, the best at each charge that the defect held. A relaxation stops, often at its first step in the second functional, once it is predicted to gain under 4 meV more in the first or 8 meV in the second, and that gain is counted. One that runs out of steps may have up to 50 meV left. The size correction (after Kumagai and Oba) uses a static permittivity of 20 to 78 by axis.", "The remaining notes are on the crystal's structure and ground state.", "A measured crystal that otherwise matches it is reported with a distortion to a lower symmetry, which the calculated one lacks.", "r²SCAN binds monovalent Cu in oxides too weakly against divalent Cu and the metal, by about 0.1 eV for each Cu atom in our test against measurement. So it makes Cu₂O unstable against CuO and Cu, though the real one is stable.", "r²SCAN puts Cu's and Ag's filled d levels too high, so such a compound's gap is typically 0.8 to 1.5 eV too narrow, and can close.", "With spin–orbit coupling a gap in r²SCAN is usually too narrow, so it needn't be nearer the real one than the gap without."], "caution": "Some of these results are doubtful; see the notes after them.", "values": {"host_band_gap_eV": 2.35, "stable_charges": null, "transition_levels": [{"charges": "0/-1", "above_valence_band_eV": null, "below_conduction_band_eV": null}, {"charges": "-1/-2", "above_valence_band_eV": null, "below_conduction_band_eV": null}, {"charges": "-2/-3", "above_valence_band_eV": 0.6, "below_conduction_band_eV": 1.75}]}, "structure": {"cell": {"a": 5.01, "b": 6.052, "c": 6.161, "alpha": 109.45, "beta": 92.08, "gamma": 112.49}, "sites": [["Bi", "1a", 0, 0, 0], ["Cu", "1f", 0.5, 0, 0.5], ["W", "2i", 0.2443, 0.4767, 0.6667], ["O", "2i", 0.003, 0.254, 0.7759], ["O", "2i", 0.032, 0.6899, 0.6623], ["O", "2i", 0.4608, 0.2968, 0.5227], ["O", "2i", 0.4965, 0.7255, 0.9244]], "relaxed_in": "r²SCAN", "starting_structure": "a measured one from the Crystallography Open Database"}, "ground_state": {"method": "r²SCAN", "program": "our DFT code", "energy_above_hull_meV_per_atom": 28, "magnetic_order": "none"}, "notes_on_the_results": {"notes": ["VASP then ran HSE06 on two of the defect's structures and on the perfect cell, with the atoms held. Those are the states that were stable in r²SCAN or might become so, and the hybrid hasn't tested any other charge. The valence-band top is the perfect cell's highest level, moved by r²SCAN's step from its k-point to the true top, and the gap of 2.3 eV is HSE06's by our DFT code. These values leave out spin–orbit coupling, which narrows the ground state's gap by 0.41 eV.", "As the Fermi level rises through the gap, the defect's charge seems to go from 0 to −1, then −2, then −3. (0/−1) isn't settled: at a charge of 0, a further hole may well be held like the one before it, but this method can't show by how much. (−1/−2) isn't settled: at a charge of −1, a further hole may well be held like the one before it, but this method can't show by how much. (−2/−3) lies 0.60 eV above the valence-band top and 1.75 eV below the conduction-band bottom. It isn't known whether the defect can turn positive.", "Counting from the valence-band top, the study from r²SCAN's energies, in the same gap, has (0/−1) not settled; (−1/−2) not settled; (−2/−3) at 0.59 eV. That study's energy at a charge of −2 isn't plain r²SCAN's, whose self-interaction tends to spread a carrier. The trapped hole's energy is taken from its orbital, as calculated in the same structure without that carrier. Not all of that study's levels are settled.", "At a charge of −3, its 6 nearest O (at first 2.35 to 2.38 Å away) move by 0.1 to 0.4 Å outwards. At a charge of −2, with one unpaired electron and 60% of the atoms' spin on one Cu, its 6 nearest O (at first 2.35 to 2.38 Å away) move by 0.1 to 0.4 Å outwards.", "At a charge of −2, HSE06 leaves a force of 1.1 eV/Å, net of any in the perfect cell, on an atom, so that state might gain up to some tenths of an eV by relaxing. At a charge of −2 a carrier has a wide orbital, which in so small a cell gains up to 0.16 eV too much by exchange with itself, so it may be bound that much less. With self-interaction taken out, the study in r²SCAN traps a hole 0.59 eV from the valence-band top, at a charge of −2. Methods can differ by half an eV or more on such a carrier, even on one structure.", "At a charge of +1 and −1 at least one starting structure didn't settle, or rearranged the whole cell, and is left out. At a charge of −1 or above, the vacancy's holes can bond the anions around it in many ways. So further starting structures brought those anions together, or moved one towards the empty site. The most promising new structures, if any, were also relaxed in r²SCAN, and count where it finds them clearly lower. A still lower one isn't ruled out.", "The remaining notes are on the crystal's structure and ground state.", "The crystal's relaxation began in space group P1 with 12 atoms in the primitive cell, and ended within 0.03 Å of the higher symmetry of space group P-1."]}, "run_times": {"this_property": ["Our DFT code, r²SCAN single point (12 atoms, 64 k-points): 11 s on 4 vCPUs (AMD EPYC).", "Our DFT code, r²SCAN single point (12 atoms, 240 k-points): 10 s on 16 vCPUs (AMD EPYC).", "Our DFT code, HSE06 single point with band energies (12 atoms, 120 k-points, bands at 5 k-points): 4.8 min on 16 vCPUs (AMD EPYC).", "Our DFT code, r²SCAN single point with band energies (12 atoms, 120 k-points, bands at 4 k-points): 25 s on 4 vCPUs (AMD EPYC).", "Our DFT code, r²SCAN DFPT Γ-point phonons, permittivity and Born charges with their ground state (12 atoms, 150 k-points, further k-points of its own for the field's response): 81 s on 16 vCPUs (AMD EPYC).", "pydefect, finite-size charge corrections, 46 runs: 2 to 4 s each on 4 vCPUs, summing to 2.0 min.", "Its runs, timed or not, include those on the perfect crystal, and the semilocal search for the defect's structures."]}}